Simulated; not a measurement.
{"formula": "C16H12CoN2O4", "space_group": "Cc", "property": "band gap and magnetic moments under pressure", "method": {"name": "r²SCAN+rVV10, from cells of slightly less and more volume with the shape and atoms relaxed, at 0 K", "program": "dft", "known_error": "In our tests of r²SCAN on nine mostly stiff crystals without moments, the gap's dE/d ln V was on average 1.0 eV from the measured one and its dE/dP 7 meV per GPa, though a soft crystal's error per GPa can be many times that, and those tests say nothing of a magnet's slopes."}, "notes": ["The remaining notes are on the crystal's structure and ground state.", "Without a U, the gap in r²SCAN+rVV10 of a compound with moments on an open d shell can be several times too narrow.", "r²SCAN+rVV10 can choose the wrong magnetic order, or give one to a crystal that really has none."], "caution": "Some of these results are doubtful; see the notes after them.", "structure": {"cell": {"a": 9.818, "b": 22.293, "c": 8.709, "beta": 129.34}, "sites": [["N", "4a", 0.0053, 0.0535, -0.0133], ["N", "4a", 0.1777, 0.3644, 0.2995], ["H", "4a", 0.0232, 0.473, 0.219], ["H", "4a", 0.1038, 0.2874, 0.8015], ["H", "4a", 0.0841, 0.3009, 0.0786], ["H", "4a", 0.1145, 0.088, 0.6558], ["H", "4a", 0.119, 0.1315, 0.148], ["H", "4a", 0.1585, 0.3579, 0.6715], ["H", "4a", 0.2547, 0.4232, 0.5258], ["H", "4a", 0.3322, 0.0797, 0.4698], ["H", "4a", 0.3373, 0.0918, 0.0136], ["H", "4a", 0.4081, 0.4717, 0.8477], ["H", "4a", 0.4528, 0.2966, 0.9469], ["H", "4a", 0.4808, 0.2688, 0.703], ["Co", "4a", 0.3198, 0.4027, 0.2336], ["C", "4a", 0.0156, 0.244, 0.5337], ["C", "4a", 0.0436, 0.2484, 0.7054], ["C", "4a", 0.041, 0.2732, 0.2805], ["C", "4a", 0.0651, 0.2874, 0.453], ["C", "4a", 0.0955, 0.4429, 0.882], ["C", "4a", 0.0985, 0.3121, 0.2091], ["C", "4a", 0.1223, 0.0394, 0.6609], ["C", "4a", 0.1232, 0.0829, 0.1592], ["C", "4a", 0.1412, 0.3433, 0.5413], ["C", "4a", 0.1955, 0.3797, 0.4613], ["C", "4a", 0.244, -0.0095, 0.3409], ["C", "4a", 0.2416, 0.0534, 0.3365], ["C", "4a", 0.361, 0.0438, 0.0228], ["C", "4a", 0.4887, 0.3003, 0.2716], ["C", "4a", 0.4912, 0.0203, 0.2004], ["C", "4a", 0.5059, 0.5067, 0.4894], ["O", "4a", 0.0672, 0.3884, 0.8803], ["O", "4a", 0.2174, 0.4705, 0.045], ["O", "4a", 0.422, 0.3475, 0.1603], ["O", "4a", 0.5057, 0.2944, 0.4248]], "relaxed_in": "r²SCAN+rVV10", "starting_structure": "a measured one from the Crystallography Open Database"}, "values": {"gap_slope_with_pressure_meV_per_GPa": null, "gap_slope_with_log_volume_eV": null, "least_direct_gap_slope_with_log_volume_eV": null, "log_moment_slope_with_log_volume": -0.02, "hydrostatic_bulk_modulus_GPa": 8.7}, "ground_state": {"method": "r²SCAN+rVV10", "program": "dft", "energy_above_hull_meV_per_atom": 224, "band_gap_eV": 1.25, "magnetic_order": "ferromagnetic", "kind_of_order_is_decided_in_this_method": false}, "notes_on_the_results": {"notes": ["With 2% less and more volume (steps of 0.02 in ln V), and the shape and atoms relaxed, in the same magnetic order, the pressure changes by +0.19 and −0.16 GPa, which is a bulk modulus of 8.7 GPa. Each 1% of volume changes a by 1.28%, b by −0.10% and c by −0.20%, and the angles too.", "The r²SCAN+rVV10 gap changes by +15 meV when squeezed and by −5 meV when stretched. Those make no single slope. The squeezed side alone gives a dE/d ln V of −0.73 eV and the stretched side −0.27, and neither counts as a result.", "The least direct gap changes by +14 meV when squeezed and by −5 meV when stretched. Those make no single slope. The squeezed side alone gives a dE/d ln V of −0.70 eV and the stretched side −0.25, and neither counts as a result.", "The integral of the spin density's size, which is 0.09 μB per atom, changes by +0.07% when squeezed and by −0.01% when stretched, so d ln m/d ln V is −0.02. The net moment doesn't change.", "The remaining notes are on the crystal's structure and ground state.", "The crystal's relaxation moved far from the starting structure.", "Its volume ends 7% smaller and its cell's a ends 16% shorter than in the measured structure from which it began.", "The magnetic order is undecided, since the lowest states are too close to rank with confidence.", "The gap depends on the order: in r²SCAN+rVV10 and on the same k-points, another state, with opposed spins and no net moment, has a gap that is 0.17 eV wider."]}, "run_times": {"this_property": ["r²SCAN+rVV10 relaxation in a fixed cell, 9 runs (70 atoms, 63 k-points, spin-polarised): from 1.9 min (1 step) to 8.8 min (10 steps) on 16 vCPUs (AMD EPYC), summing to 51 min.", "r²SCAN+rVV10 single point with band energies, 3 runs (70 atoms, 63 k-points, spin-polarised): from 2.1 min (bands at 23 k-points) to 3.0 min (bands at 42 k-points) on 16 vCPUs (AMD EPYC), summing to 7.5 min.", "Together these used 16 vCPU-hours."]}}